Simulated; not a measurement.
{"formula": "BaBi2F8", "space_group": "C2/m", "property": "effective masses", "method": {"name": "r²SCAN without spin–orbit coupling or phonons, as the bare bands' conductivity masses, averaged over each edge's carriers at 300 K", "program": "The DFT code and BoltzTraP2 26.3.1", "known_error": "Without spin–orbit coupling, masses in compounds of Tl, Pb, Bi, Po or At can be far off, and in our tests on two lead chalcogenides were about four times the measured ones or more."}, "notes": ["A carrier's mass is the harmonic mean over directions.", "The distance to the next band is the least at one k-point, among the states within 0.1 eV of the edge.", "Spin–orbit coupling on its heavy atoms can change the masses markedly.", "Coordinates of k are in the reciprocal axes of the conventional cell.", "The remaining notes are on the crystal's structure and ground state.", "Without spin–orbit coupling, the gap in r²SCAN of a compound of Pb, Bi or Po can be far wider than the real one, as it is in PbTe and Bi₂Te₃.", "With spin–orbit coupling a gap in r²SCAN is usually too narrow, so it needn't be nearer the real one than the gap without."], "values": {"electron_mass_mₑ": 1.2, "electron_masses_by_direction_mₑ": {"normal to the ab plane": 0.64, "along b": 1.5, "along a": 3.3}, "electron_density_of_states_mass_mₑ": 1.4, "effective_density_of_conduction_states_at_300_K_per_cm3": 4.2e+19, "conduction_bottom_at": "zone-boundary point k = (0, 0, 0.5)", "distance_to_the_next_conduction_band_eV": 1.0, "hole_mass_mₑ": 1.8, "hole_masses_by_direction_mₑ": {"at 24° from c": 1.2, "along [101]": 2.0, "along b": 3.0}, "hole_density_of_states_mass_mₑ": 2.8, "effective_density_of_valence_states_at_300_K_per_cm3": 1.2e+20, "valence_top_at": "near k = (0.39, 0, −0.53)", "distance_to_the_next_valence_band_eV": 0.33}, "structure": {"cell": {"a": 7.189, "b": 10.806, "c": 4.374, "beta": 100.86}, "sites": [["Ba", "2a", 0, 0, 0], ["Bi", "4h", 0, 0.3235, 0.5], ["F", "4g", 0, 0.2511, 0], ["F", "4i", 0.3826, 0, 0.2082], ["F", "8j", 0.1857, 0.1365, 0.5649]], "relaxed_in": "r²SCAN", "starting_structure": "a calculated one, made by putting other elements into a structure from the Materials Project or the Crystallography Open Database and relaxing it with the learned potential PET-OMat"}, "ground_state": {"method": "r²SCAN", "program": "dft", "energy_above_hull_meV_per_atom": 4, "magnetic_order": "none"}, "run_times": {"this_property": ["r²SCAN single point with band energies, 5 runs (11 atoms, 72 k-points): from 7 s (bands at 109 k-points) to 14 s (bands at 320 k-points) on 16 vCPUs (AMD EPYC), summing to 62 s.", "r²SCAN single point with band energies (11 atoms, 72 k-points, bands at 1 k-point): 6 s on 4 vCPUs (AMD EPYC).", "BoltzTraP2, band interpolation and Boltzmann transport (11 atoms, 3 bands, 610 irreducible k-points): 7 s on 4 vCPUs (AMD EPYC).", "Together these used 17 vCPU-minutes."]}}